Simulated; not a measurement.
{"property": "hyperfine couplings of a paramagnetic defect, as ESR and ENDOR would see them", "host": "zinc-blende GaP", "formula": "GaP", "defect": "Mo on a site of Ga", "symbol": "Mo_Ga", "charge": 1, "spin_S": "1", "method": "Every coupling is calculated by DFT, and not measured, in the plane-wave PAW program VASP 6.6.1 (a patched build), with the tensors as in Szász, Hornos, Marsman and Gali (Phys. Rev. B 88, 075202). Each is under its method's name: the screened hybrid HSE06; DD-PBE0, an unscreened hybrid with a share of 1/ε∞ = 0.107 of exact exchange (with ε∞ from r²SCAN in our DFT code); the meta-GGA r²SCAN; or the GGA PBEsol. With less exact exchange a trapped carrier tends to spread further. The cell has 216 sites, on r²SCAN's lattice from our DFT code, with one mean-value k-point, a cutoff of 400 eV and the PAW files Ga_GW, Mo_sv_GW and P_GW. The starting structure and the spin came from an earlier search over sites, shapes and spins, in r²SCAN and HSE06 in our DFT code. HSE06 relaxed it at that spin, aiming at forces under 0.05 eV/Å. Each method was then made self-consistent at that one structure and spin, from HSE06's orbitals. To show the one k-point's error, which is probably smaller in the hybrids, PBEsol was also run on a 2×2×2 Monkhorst–Pack mesh. The contact term includes VASP's perturbative term for the core's polarisation at Mo, which VASP finds with a GGA's potential in every method. It leaves out the frozen core's polarisation at Ga and P. No quadrupole coupling is given for Ga, as the field gradient there depends too much on the PAW file or on spin–orbit coupling. No zero-field splitting is given, since this method can't give one for spins on heavier atoms or on separate anions. The calculation is scalar-relativistic, with no spin–orbit coupling, and so has no g shift and no orbital term. It has no vibrations either. Nuclear spins, moments and abundances are from EasySpin's table, after Stone (IAEA INDC(NDS)-0658 and 0650).", "lab_check": "For transition-metal guests' own nuclei, the method missed its check against 28 measured couplings: HSE06's median error in a coupling's size was 39%, with 8 within 30%. DD-PBE0's was 39%, r²SCAN's 51% and PBEsol's 48%. Even the 16 d³ and d⁵ ions of V to Fe, which have little orbital moment, were all too small in size in HSE06, by 30 to 57%. The 5 d⁷ and d⁸ ions of Co, Ni and Cu, whose orbital term is left out, were all too large, by 15 to 216%. For nuclei other than transition-metal guests' own, the method passed its check against 73 measured couplings of 45 centres: HSE06's median error in a coupling's size was 7%, with 65 within 30%. DD-PBE0's was 7%, r²SCAN's 10% and PBEsol's 19%. HSE06's median error in 16 measured quadrupole couplings' sizes was 8%, and 58 of 71 centres had the point group of their source's model. Signs weren't checked, and many of the measured values were read from abstracts or from others' tables. Another 8 measured centres have no finished calculation.", "known_error": "In tests in HSE06 on a few centres, the largest coupling of the atom with the most spin changed by up to 7% in a cell twice as large (5 centres, in SiC, AlN, Si₃N₄ and HfO₂), by up to 3% with a higher cutoff and finer grids (9 centres), and by under 1% when relaxed further (10). In the first two of those tests, weaker couplings changed by up to 11% and 6%. All of those were at the Γ point. For five more centres in smaller cells of InGaZnO₄, In₂O₃ and ZnO, three of them at a mean-value point, the higher cutoff and finer grids changed none by over 4%. In narrower gaps the spin reaches further, and the errors are larger: for Se⁺ in Si, in PBEsol, 512 sites on a mesh changed the nearest Si's coupling by about 20%, and a weaker one by over a factor of two. Each PAW file was tested on a few small radicals or free ions, against all-electron X2C in PySCF in the same functional, with the coupling's operator by our own code. Each isotope below has VASP's error in a for the worst test with s-like spin, and for the worst with pure p or d spin, whose a comes from polarisation alone, where there was such a test. Those errors are percentages of the all-electron HSE06 value, and a positive one lies on the side away from zero. With p or d spin, much of r²SCAN's and PBEsol's difference from HSE06 in a is this error in the core's treatment, so b and the atoms' spins compare the functionals more fairly. The field gradients weren't tested in that way. Quadrupole couplings of B, Zn, Ga, Ge and In may be somewhat off. Searching 47 defects again, with three times the random moves, found a state that was over 0.1 eV lower at 5 of their 154 stable charges (3%), all in oxides.", "definitions": "Couplings are for H = S·A·I, with the state's whole spin S, and include the sign of the isotope's magnetic moment. The isotropic part a is the contact term. The axial part b is half of the dipolar principal value of largest size, so an axial tensor has a + 2b along its axis and a − b across it. At g = 2, 28.0 MHz splits a line by 1 mT. Vzz is the electric field gradient's principal value of largest size, and η is |Vxx − Vyy|/|Vzz|. In the methods other than HSE06, b and Vzz are from the principal values whose axes lie nearest to HSE06's. An atom's spin is the net spin, in electrons, of all the space that is nearer to it than to any other atom, so a vacancy's is shared among its neighbours. The parts by angular momentum are those within its PAW sphere, which misses much of a diffuse orbital and can take in some of a neighbour's. Places are in Å from the defect's middle. They and the axes are in the Cartesian frame of the primitive cell below. A small v is a vacancy.", "notes": ["Spin lies in the d shell of Mo. Except in high-spin d⁵ and octahedral d³, the missing orbital term can change its couplings by up to a factor of three, or even their sign."], "structure_in_HSE06": {"in_words": "One Mo lies on a 4-fold site of Ga, with 4 P at 2.37 Å.", "atoms_as_element_x_y_z_spin": ["Mo 0.00 0.00 0.00 1.69", "P -1.38 -1.36 1.36 -0.01", "P 1.36 1.38 1.36 -0.01", "P 1.36 -1.36 -1.38 -0.01", "P -1.37 1.37 -1.37 -0.01"]}, "spin_on_all_atoms_by_element": {"HSE06": {"Ga": 0.26, "Mo": 1.69, "P": 0.05}, "DD-PBE0": {"Ga": 0.28, "Mo": 1.57, "P": 0.15}, "r²SCAN": {"Ga": 0.29, "Mo": 1.58, "P": 0.13}, "PBEsol": {"Ga": 0.32, "Mo": 1.41, "P": 0.27}, "PBEsol on the mesh": {"Ga": 0.32, "Mo": 1.41, "P": 0.27}}, "isotopes": {"⁹⁵Mo": {"I": "5/2", "γ/2π_MHz/T": -2.788, "Q_barn": -0.022, "natural_abundance_percent": 15.92, "tests_on_radicals": {"with pure d spin": {"all_electron_a_in_HSE06_MHz": 182, "VASP's_error_percent": {"HSE06": -7, "r²SCAN": -14, "PBEsol": -7}}}}, "³¹P": {"I": "1/2", "γ/2π_MHz/T": 17.251, "natural_abundance_percent": 100.0, "tests_on_radicals": {"with s-like spin": {"all_electron_a_in_HSE06_MHz": 1159, "VASP's_error_percent": {"HSE06": 2, "r²SCAN": -4, "PBEsol": 3}}, "with pure p spin": {"all_electron_a_in_HSE06_MHz": 131, "VASP's_error_percent": {"HSE06": 14, "r²SCAN": -21, "PBEsol": 31}}, "VASP's_error_in_b_in_HSE06_percent": -1}}, "⁶⁹Ga": {"I": "3/2", "γ/2π_MHz/T": 10.248, "Q_barn": 0.171, "natural_abundance_percent": 60.108, "tests_on_radicals": {"with s-like spin": {"all_electron_a_in_HSE06_MHz": 1783, "VASP's_error_percent": {"HSE06": 1, "r²SCAN": -4, "PBEsol": 1}}, "with pure p spin": {"all_electron_a_in_HSE06_MHz": -310, "VASP's_error_percent": {"HSE06": 6, "r²SCAN": 39, "PBEsol": 2}}, "VASP's_error_in_b_in_HSE06_percent": 3}}}, "about_the_shells": "No symmetry was imposed on the runs. The approximate point group has those of the crystal's operations that keep the nearby atoms within 0.07 Å (0.2 Å in a flexible network, if its bonds match), and the main spins and their couplings within 15%, in HSE06 or on a mesh if one was run. Spins and tensors are averaged over it, since the supercell and its k-point often have less symmetry than the defect. Where they split like nuclei by more than that, the group found is too low. A shell is the nuclei of one element that lie about as far from the defect's middle and whose principal values match within about 5% of the largest, by symmetry or by chance. Its values are their mean, and its place, neighbours and axis are those of one of them. Only the defect's own atoms, those with the most spin and the most strongly coupled are given, and none that lies nearly as close to the defect's image in the next cell. The values are for one frozen structure, whose spin can be gathered on fewer atoms than ESR finds. A real centre that hops or tunnels between like distortions shows their average, and one on another of the host's sites may differ.", "approximate_point_group": "Td", "shells": [{"nucleus": "⁹⁵Mo", "count": 1, "role": "the defect's own and the one with the most spin in HSE06", "place_Å": "0.00 0.00 0.00", "neighbours": "4 P at 2.37 Å", "spin_on_each_atom": {"HSE06": 1.689, "DD-PBE0": 1.568, "r²SCAN": 1.577, "PBEsol": 1.414, "PBEsol on the mesh": 1.414}, "spin_in_its_sphere_in_HSE06": {"s": 0.01, "p": -0.006, "d": 1.337}, "isotropic_a_MHz": {"r²SCAN": 30.6}, "core's_part_of_a_in_HSE06_MHz": 14.3, "axial_b_MHz": {"HSE06": 0.0, "DD-PBE0": 0.0, "r²SCAN": 0.0, "PBEsol": 0.0, "PBEsol on the mesh": 0.0}, "principal_values_in_HSE06_MHz": [43.2, 43.2, 43.2], "quadrupole_coupling_eQVzz/h_MHz": {"HSE06": 0.0, "DD-PBE0": 0.0, "r²SCAN": 0.0, "PBEsol": 0.0, "PBEsol on the mesh": 0.0}}, {"nucleus": "³¹P", "count": 4, "place_Å": "-1.38 -1.36 1.36", "from_the_nearest_atom_with_the_most_spin_Å": 2.37, "neighbours": "1 Mo at 2.37 Å and 3 Ga at 2.40 Å", "spin_on_each_atom": {"HSE06": -0.005, "DD-PBE0": 0.011, "r²SCAN": 0.005, "PBEsol": 0.029, "PBEsol on the mesh": 0.029}, "spin_in_its_sphere_in_HSE06": {"s": -0.005, "p": -0.036, "d": 0.014}, "isotropic_a_MHz": {"HSE06": -48.8, "DD-PBE0": -40.1, "r²SCAN": -41.0, "PBEsol": -32.9, "PBEsol on the mesh": -33.0}, "axial_b_MHz": {"HSE06": -6.36, "DD-PBE0": -5.3, "r²SCAN": -4.59, "PBEsol": -4.5, "PBEsol on the mesh": -4.51}, "principal_values_in_HSE06_MHz": [-61.5, -42.5, -42.5], "axis_of_b_in_HSE06": "-0.58 -0.58 0.58"}, {"nucleus": "⁶⁹Ga", "count": 12, "place_Å": "2.74 0.03 -2.75", "from_the_nearest_atom_with_the_most_spin_Å": 3.89, "neighbours": "4 P at 2.35 to 2.40 Å", "spin_on_each_atom": {"HSE06": 0.02, "DD-PBE0": 0.021, "r²SCAN": 0.022, "PBEsol": 0.023, "PBEsol on the mesh": 0.023}, "spin_in_its_sphere_in_HSE06": {"s": 0.006, "p": 0.015}, "isotropic_a_MHz": {"HSE06": 43.9, "DD-PBE0": 47.0, "r²SCAN": 48.0, "PBEsol": 52.4, "PBEsol on the mesh": 52.4}, "axial_b_MHz": {"HSE06": 3.22, "DD-PBE0": 3.36, "r²SCAN": 3.63, "PBEsol": 3.44, "PBEsol on the mesh": 3.44}, "principal_values_in_HSE06_MHz": [50.3, 40.7, 40.6], "axis_of_b_in_HSE06": "-0.59 -0.54 0.59"}, {"nucleus": "³¹P", "count": 12, "place_Å": "4.08 -1.36 -4.10", "from_the_nearest_atom_with_the_most_spin_Å": 5.94, "neighbours": "4 Ga at 2.36 to 2.37 Å", "spin_on_each_atom": {"HSE06": 0.002, "DD-PBE0": 0.003, "r²SCAN": 0.004, "PBEsol": 0.005, "PBEsol on the mesh": 0.005}, "isotropic_a_MHz": {"HSE06": 2.32, "DD-PBE0": 2.98, "r²SCAN": 3.41, "PBEsol": 3.92, "PBEsol on the mesh": 3.99}, "axial_b_MHz": {"HSE06": 0.41, "DD-PBE0": 0.62, "r²SCAN": 0.66, "PBEsol": 0.87, "PBEsol on the mesh": 0.86}, "principal_values_in_HSE06_MHz": [3.14, 1.99, 1.83], "axis_of_b_in_HSE06": "-0.70 0.15 0.70"}, {"nucleus": "³¹P", "count": 12, "place_Å": "-1.37 -1.36 -4.11", "from_the_nearest_atom_with_the_most_spin_Å": 4.54, "neighbours": "4 Ga at 2.35 to 2.37 Å", "spin_on_each_atom": {"HSE06": 0.004, "DD-PBE0": 0.004, "r²SCAN": 0.004, "PBEsol": 0.005, "PBEsol on the mesh": 0.005}, "spin_in_its_sphere_in_HSE06": {"p": 0.001}, "isotropic_a_MHz": {"HSE06": 1.61, "DD-PBE0": 1.76, "r²SCAN": 1.84, "PBEsol": 1.92, "PBEsol on the mesh": 1.96}, "axial_b_MHz": {"HSE06": -0.42, "DD-PBE0": -0.48, "r²SCAN": -0.46, "PBEsol": -0.54, "PBEsol on the mesh": -0.54}, "principal_values_in_HSE06_MHz": [2.21, 1.84, 0.77], "axis_of_b_in_HSE06": "0.67 0.67 -0.31"}, {"nucleus": "⁶⁹Ga", "count": 12, "place_Å": "5.45 -5.45 0.00", "from_the_nearest_atom_with_the_most_spin_Å": 7.71, "neighbours": "4 P at 2.36 to 2.37 Å", "spin_on_each_atom": {"HSE06": 0.001, "DD-PBE0": 0.001, "r²SCAN": 0.001, "PBEsol": 0.002, "PBEsol on the mesh": 0.002}, "isotropic_a_MHz": {"HSE06": 1.53, "DD-PBE0": 1.83, "r²SCAN": 1.93, "PBEsol": 2.26, "PBEsol on the mesh": 2.29}, "axial_b_MHz": {"HSE06": 0.14, "DD-PBE0": 0.18, "r²SCAN": 0.2, "PBEsol": 0.25, "PBEsol on the mesh": 0.25}, "principal_values_in_HSE06_MHz": [1.8, 1.39, 1.39], "axis_of_b_in_HSE06": "0.55 -0.55 0.63"}], "agreement_between_methods": {"about": "Each is against HSE06. The overlap is 1 − Σ|s − s′|/Σ(|s| + |s′|) over all atoms, and is 1 where their spins are the same. The counts and the mean are over the shells above that have a principal value of 5 MHz or more in HSE06, and the mean is of the changes' sizes, in the principal value whose axis lies nearest to that of HSE06's largest.", "DD-PBE0": {"overlap_of_the_atoms'_spins": 0.94, "shells_with_the_same_sign_of_a": "3 of 3", "same_strongest_shell": false, "mean_change_in_the_largest_principal_value_percent": 13}, "r²SCAN": {"overlap_of_the_atoms'_spins": 0.94, "shells_with_the_same_sign_of_a": "3 of 3", "same_strongest_shell": false, "mean_change_in_the_largest_principal_value_percent": 19}, "PBEsol": {"overlap_of_the_atoms'_spins": 0.86, "shells_with_the_same_sign_of_a": "3 of 3", "same_strongest_shell": false, "mean_change_in_the_largest_principal_value_percent": 30}}, "host_crystal": {"space_group": "F-43m", "primitive_cell_Å": ["2.7260 -2.7260 0.0000", "-2.7260 0.0000 -2.7260", "2.7260 2.7260 0.0000"], "supercell_matrix": [[-3, -6, -3], [-3, 0, 3], [-3, 0, -3]], "nearest_image_Å": 16.4}, "run_times": ["a rough start in PBEsol or PBEsol+U, an HSE06 relaxation, and the couplings in HSE06 and then in the three other methods, and in PBEsol on a mesh, in VASP (216 atoms): 20,230 s on 32 vCPUs (Intel Xeon)."]}